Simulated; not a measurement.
{"formula": "TaO2", "space_group": "I4_1/a", "property": "vacancy", "of": {"defect": "Ta vacancy", "charge": 0}, "method": {"name": "r²SCAN supercell, relaxed in a fixed cell", "program": "dft", "known_error": "In 25 pure metals the vacancy's energy was 0.3 eV from the measured one on average and up to 1.1 eV off, and five vacancies other than O's in compounds with a gap were 0.2 to 1.1 eV too low; no alloy or metallic compound was checked, and of magnetic compounds only two oxides, whose O vacancies were 0.3 and 0.9 eV too high."}, "notes": ["It is in a supercell of 96 atoms that repeats every 11.4 Å.", "In the compound the chemical potential of Ta is at most its element's, and wherever it is lower, the vacancy costs less by as much.", "This functional tends to spread electrons that may really be localised, with a distortion and a deep level, and no starting structure was made to localise a single one.", "Only the neutral defect was calculated, though in a crystal with a gap a charged one may cost less.", "The values leave out spin–orbit coupling."], "caution": "Some of these results are doubtful; see the notes after them.", "structure": {"origin_choice": 2, "cell": {"a": 9.696, "c": 5.95}, "sites": [["Ta", "16f", 0.0107, 0.0064, 0.2749], ["O", "16f", 0.102, 0.4019, 0.0077], ["O", "16f", 0.1099, 0.3844, 0.4852]], "relaxed_in": "r²SCAN", "starting_structure": "a guess, made by putting other elements into another crystal's structure, and relaxing or resizing it with learned potentials"}, "values": {"formation_energy_with_its_atom_put_in_its_element_eV": 0.85, "the_same_with_no_atom_moved_eV": 7.04, "element_as": "bcc Ta (space group Im-3m)", "change_of_net_moment_muB": null}, "ground_state": {"method": "r²SCAN", "program": "dft", "energy_above_hull_meV_per_atom": 40, "magnetic_order": "none"}, "notes_on_the_results": {"notes": ["Relaxing moves the nearest atoms: 6 O by up to 0.41 Å outwards. The distances that shorten by 0.4 Å or more, to under 3.6 Å, are 1 Ta–Ta from 3.71 to 3.22 Å, 1 O–O from 3.10 to 2.56 Å and 1 O–O from 3.10 to 2.67 Å.", "It has no moment in this cell, where both spins share an odd number of electrons equally, though a lone vacancy would have at least one unpaired. The crystal's gap in r²SCAN is 0.43 eV, and the vacancy leaves 1.0 electrons in the conduction band or near it. Electrons or holes crowd the band of so small a cell, and an estimate of that, 0.13 eV, has been taken off the energy. Even so, the vacancy's energy can lie 0.5 eV from a lone one's.", "One Ta lies 7.5 Å away, about as far as the supercell reaches, yet its bond to one O, which is 5.6 Å from the defect, goes from 1.95 to 2.07 Å. So the distortion may be that of the defect and its copies together, and a lone one's may differ. A learned potential (PET-OMat) gave DFT its first guess, and found no other low minimum by pushing the atoms around this vacancy. Ten further starting structures for DFT had a new bond or two between the vacancy's anions, or one anion moved into the empty site. Those gave no clearly lower form. Also relaxed: the same site from a starting structure with bonded anions, 0.02 eV higher (its largest move is O's 0.47 Å, its shortest new contact is O–O at 2.55 Å and its highest filled level lies about 0.6 eV above the valence band); the same site from a starting structure with bonded anions, 0.11 eV higher (its largest move is Ta's 0.45 Å, its shortest new contact is O–O at 2.55 Å and its highest filled level lies about 0.5 eV above the valence band); the same site from the undistorted crystal, 0.63 eV higher (its largest move is O's 0.38 Å and its highest filled level lies about 0.4 eV above the valence band).", "The remaining notes are on the crystal's structure and ground state.", "In r²SCAN, a gap as narrow as this crystal's is often half the real one, or less."]}, "run_times": {"this_property": ["The learned potential PET-OMat, relaxations of a supercell with a vacancy (95 atoms, 1 defect position): 1.9 min on 16 vCPUs (AMD EPYC).", "r²SCAN relaxation in a fixed cell, 13 runs (2×2×2 k-mesh): from 61 s (95 atoms, 11 steps) to 2.5 min (95 atoms, 19 steps) on 16 vCPUs (AMD EPYC), summing to 21 min.", "r²SCAN single point, 29 runs: from 20 s (24 atoms, 128 k-points) to 1.7 min (95 atoms, 32 k-points) on 16 vCPUs (AMD EPYC), summing to 27 min.", "r²SCAN single point (24 atoms, 32 k-points): 8 s on 4 vCPUs (AMD EPYC).", "Together these used 13 vCPU-hours.", "Its runs, timed or not, include those on the perfect crystal, but not any shared ones behind its element's energy."]}}